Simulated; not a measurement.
{"formula": "ScTiGa2", "space_group": "P4/mmm", "property": "electric field gradients and quadrupole couplings", "method": {"name": "r²SCAN", "program": "dft", "known_error": "In our tests on 74 crystals, none a known magnet or with a U, 83 quadrupole couplings lay typically 10% from the measured ones, but small ones can be far off, and in four salts with nearly degenerate d orbitals Fe's Mössbauer splittings were mostly 1.6 to 3 times too large."}, "notes": ["The gradients are for atoms at rest. Vzz is the tensor's principal value of largest size. A coupling is the size of eQVzz/h, for the isotope's tabulated quadrupole moment Q (Stone, IAEA, INDC(NDS)-0833, 2021).", "The gradients are those of the magnetic state, whose order, uneven filling of the orbitals or slight distortion can give a site a gradient or an asymmetry that the structure's symmetry forbids. Where it makes a site's atoms differ, the largest is given. An NQR line leaves out the hyperfine field of that order, which would split it.", "The remaining notes are on the crystal's structure and ground state.", "r²SCAN can give a metal moments that are too large, or that the real one lacks, and can choose the wrong order."], "caution": "Some of these results are doubtful; see the notes after them.", "values": {"sites": {"Sc": {"Vzz_1e21_V_per_m2": 0.02}, "Ti": {"Vzz_1e21_V_per_m2": 2.76, "asymmetry": 0.0, "isotope": "49Ti", "quadrupole_coupling_size_MHz": 16.5, "highest_NQR_line_MHz": 3.53}, "Ga": {"Vzz_1e21_V_per_m2": -8.61, "asymmetry": 0.0, "Vzz_axis": "along c", "isotope": "69Ga", "quadrupole_coupling_size_MHz": 35.6, "highest_NQR_line_MHz": 17.8}}}, "structure": {"cell": {"a": 2.909, "c": 7.977}, "sites": [["Sc", "1a", 0, 0, 0], ["Ti", "1b", 0, 0, 0.5], ["Ga", "2h", 0.5, 0.5, 0.2618]], "relaxed_in": "r²SCAN", "starting_structure": "a calculated one from the Alexandria database"}, "ground_state": {"method": "r²SCAN", "program": "dft", "energy_above_hull_meV_per_atom": 55, "magnetic_order": "antiferromagnetic", "kind_of_order_is_decided_in_this_method": false}, "notes_on_the_results": {"notes": ["By Löwdin's projections, Ga's p orbital along the axis of Vzz holds 1.01 electrons, and the two across it 0.76 each on average. These counts move charge from anions to cations, so they compare only between sites with like neighbours, and to about 0.03 electron. In our tests such counts followed large changes of a gradient, but not always those of about 10%.", "At Sc and Ti, a coarser mesh of k-points may change the gradient by up to a quarter, or by 0.04 × 10²¹ V/m² where it is small.", "At Sc the asymmetry comes out as 0.00, and 45Sc's coupling and highest NQR line as 0.111 and 0.024 MHz. Only Vzz is given as a value, and it shows only that the gradient is near zero, since in a metal so small a one may be mostly the k-mesh's noise.", "The remaining notes are on the crystal's structure and ground state.", "The magnetic order is undecided, since the lowest states are too close to rank with confidence."]}, "run_times": {"this_property": ["r²SCAN single point with electric field gradients, 2 runs (8 atoms, spin-polarised): 27 s (1,452 k-points) and 54 s (3,136 k-points) on 16 vCPUs (Intel Xeon).", "r²SCAN single point (8 atoms, 1,536 k-points, spin-polarised): 36 s on 16 vCPUs (Intel Xeon).", "Together these used 31 vCPU-minutes."]}}